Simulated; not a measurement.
{"formula": "Mg3Rh4Ge", "space_group": "I4/mmm", "property": "orbital make-up of the electronic states", "method": {"name": "r²SCAN, with Löwdin's projections of the states", "program": "our DFT code", "known_error": "In our tests on 61 crystals, our DFT code and VASP agreed within 0.05 eV on a centre and 1 point on a share nine times in ten, but another choice of orbitals often changes a share by 10 to 60% of itself, and typically moves a centre by 0.1 eV, or by 0.3 for an early metal's d and 0.7 for a metal's p."}, "notes": ["Our DFT code projects the states on free atoms' orbitals, made orthogonal by Löwdin's method, and our own script averages over energy, so counts and shares are approximate.", "A shell's centre is the mean energy of the middle 80% of its filled states, over all its element's atoms, and its marks are the means around their 10% and 90% points. Its count includes its share of the bonds, so a formally empty shell has one too.", "Energies are from the Fermi level, and states are counted down to −12 eV, or −17 for Ge 4s and Ge 4p. A shell may have gaps between its marks, so its centre is a mean and needn't be a level. Weight in a distant band can pull a mark far out, and the centre too.", "Densities of states are of both spins, and are converged to about 5%, except beside narrow peaks and in dips. Those at the Fermi level are averaged over about 0.1 eV, so beside a steep edge they take in its tail.", "The rest of the states lies in shells that aren't named, such as most elements' outer s, or in no orbital, as between the atoms. Most metals' empty p shells aren't projected on, so their neighbours' counts and shares take in part of that weight."], "values": {"filled_shells": {"Rh 4d": {"electrons_per_atom": 8.7, "centre_eV": -2.19, "lower_mark_eV": -4.1, "upper_mark_eV": -0.8}, "Ge 4s": {"electrons_per_atom": 1.4, "centre_eV": -9.47, "lower_mark_eV": -10.3, "upper_mark_eV": -4.2}, "Ge 4p": {"electrons_per_atom": 2.9, "centre_eV": -4.15, "lower_mark_eV": -5.8, "upper_mark_eV": -1.2}}, "states_at_the_fermi_level_per_eV_per_atom": 0.31, "mean_states_per_eV_per_atom_in_ranges_from_the_fermi_level": {"−1.5 to 0 eV": 1.1, "−0.3 to 0 eV": 0.38, "0 to 0.3 eV": 0.27, "0 to 1.5 eV": 0.27}, "shares_at_the_fermi_level_percent": {"Rh 4d": 62, "Ge 4p": 9, "Ge 4s": 2, "the rest": 27}, "states_at_the_fermi_level_per_eV_per_atom_of_its_element": {"Rh 4d": 0.39, "Ge 4s": 0.044, "Ge 4p": 0.22}}, "structure": {"cell": {"a": 4.307, "c": 12.282}, "sites": [["Mg", "2a", 0, 0, 0], ["Mg", "4e", 0, 0, 0.2483], ["Rh", "8g", 0, 0.5, 0.1192], ["Ge", "2b", 0, 0, 0.5]], "relaxed_in": "r²SCAN", "starting_structure": "a calculated one from the Alexandria database"}, "ground_state": {"method": "r²SCAN", "program": "our DFT code", "energy_above_hull_meV_per_atom": 0, "magnetic_order": "none"}, "notes_on_the_results": {"notes": ["Within 1.5 eV of the Fermi level the density of states, per eV and atom and averaged over about 0.1 eV, is highest (1.94) at −1.35 eV. It stays above half of that from −2.28 to −0.68 eV, which reaches beyond those 1.5 eV. Within 1.5 eV of the Fermi level it is lowest (0.13) at +0.60 eV."]}, "run_times": {"this_property": ["Our DFT code, r²SCAN single point with density of states (8 atoms, 9×9×9 k-mesh, 16×16×16 k-mesh for the density of states): 12 s on 16 vCPUs (AMD EPYC)."]}}